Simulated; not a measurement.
{"formula": "NbNiIn", "space_group": "F-43m", "property": "lattice thermal conductivity", "of": {"temperature_K": 300}, "method": {"name": "the phonons' Boltzmann equation with three-phonon, four-phonon and isotope scattering, and wave-like tunnelling between branches, on forces from r²SCAN", "program": "The DFT code, phono3py 4.13 and FourPhonon 1.3, with our own scripts for the force constants", "known_error": "In our test of r²SCAN near 300 K on 44 crystals that are bonded in three dimensions, it lay typically 13% above single crystals' measured values and 50% above polycrystals', and one in ten was off by a factor of 2."}, "notes": ["The conductivity is a mean over directions, for the perfect lattice as it is at 0 K, whether or not that survives to this temperature.", "The strongest bonds set the cubic forces' share, which says little of a loosely held atom.", "The carriers' medians are weighted by the heat that each mode carries, and that of the free path needn't be the product of the other two. These medians follow whichever modes still carry the heat, so more scattering can raise them.", "Branches are counted from the lowest at each wavevector.", "The phonons' mesh has 4,913 wavevectors, and a listed mode's share of the heat is that of all its equivalent wavevectors together. The modes nearest Γ also stand for the longer waves that the mesh misses, so their shares, and those of the lowest frequencies, depend on the mesh.", "Tunnelling between branches is in the conductivity, and is left out of the shares of the heat and of the medians.", "The grains' walls are taken to scatter every phonon.", "The crystal is taken as perfectly ordered, and any mixing of its elements on one kind of site, as in a solid solution, would usually lower the conductivity, and greatly if their masses differ widely.", "Wavevectors q are in the reciprocal axes of the conventional cell.", "The remaining notes are on the crystal's structure and ground state.", "In an intermetallic compound, boride, carbide or silicide of a transition metal, the gap in r²SCAN can be too wide as well as too narrow."], "caution": "Some of these results are doubtful; see the notes after them.", "values": {"conductivity_W_per_m_K": 15, "isotopically_pure_conductivity_W_per_m_K": 16, "conductivity_in_100_nm_grains_W_per_m_K": 9.1, "frequency_below_which_heat_is_carried_in_100_nm_grains_cm-1": {"50%": 100, "90%": 181}, "percent_of_heat_by_the_lowest_three_branches_in_100_nm_grains": 82, "lattice_thermal_diffusivity_mm2_per_s": 7.0, "isochoric_heat_capacity_MJ_per_m3_K": 2.19, "heat_carriers": {"median_free_path_nm": 55, "median_speed_km_per_s": 2.9, "median_lifetime_ps": 14, "percent_of_heat_capacity_that_carries_half_the_heat": 2.0}, "frequency_below_which_heat_is_carried_cm-1": {"50%": 78, "90%": 172}, "percent_of_heat_by_frequency_cm-1": {"0 to 20": 5, "20 to 40": 20, "40 to 60": 11, "60 to 80": 16, "80 to 100": 14, "100 to 120": 15, "120 to 140": 7, "140 to 160": 1, "160 to 180": 5, "180 to 200": 4, "over 200": 3}, "percent_of_heat_by_branch": {"1": 23, "2": 27, "3": 38, "4": 6, "5": 2, "6": 2, "7 to 9": 1}, "modes_that_carry_the_most_heat": [{"branch": 3, "at": "q = (1/17, 1/17, 1/17)", "equivalent_wavevectors": 8, "frequency_cm-1": 31, "speed_km_per_s": 5.3, "lifetime_ps": 190, "percent_of_heat": 8.1}, {"branch": 3, "at": "q = (2/17, 0, 0)", "equivalent_wavevectors": 6, "frequency_cm-1": 38, "speed_km_per_s": 5.7, "lifetime_ps": 89, "percent_of_heat": 3.1}, {"branch": 3, "at": "q = (3/17, 1/17, 1/17)", "equivalent_wavevectors": 24, "frequency_cm-1": 61, "speed_km_per_s": 5.3, "lifetime_ps": 31, "percent_of_heat": 2.8}, {"branch": 2, "at": "q = (3/17, 1/17, 1/17)", "equivalent_wavevectors": 24, "frequency_cm-1": 32, "speed_km_per_s": 3.0, "lifetime_ps": 69, "percent_of_heat": 2.0}, {"branch": 1, "at": "q = (3/17, 1/17, 1/17)", "equivalent_wavevectors": 24, "frequency_cm-1": 31, "speed_km_per_s": 2.8, "lifetime_ps": 74, "percent_of_heat": 1.9}, {"branch": 3, "at": "q = (2/17, 2/17, 0)", "equivalent_wavevectors": 12, "frequency_cm-1": 51, "speed_km_per_s": 5.2, "lifetime_ps": 39, "percent_of_heat": 1.9}, {"branch": 1, "at": "q = (1/17, 1/17, 1/17)", "equivalent_wavevectors": 8, "frequency_cm-1": 18, "speed_km_per_s": 3.1, "lifetime_ps": 110, "percent_of_heat": 1.6}, {"branch": 2, "at": "q = (1/17, 1/17, 1/17)", "equivalent_wavevectors": 8, "frequency_cm-1": 18, "speed_km_per_s": 3.1, "lifetime_ps": 110, "percent_of_heat": 1.6}], "heat_capacity_weighted_anharmonic_linewidth_percent_of_frequency": 0.75, "cubic_forces_at_classical_thermal_displacements_percent_of_harmonic": 13, "four_phonon_percent_of_heat_carrying_phonons_scattering": 4, "tunnelling_percent_of_conductivity": 1}, "structure": {"cell": {"a": 5.959}, "sites": [["Nb", "4a", 0, 0, 0], ["Ni", "4c", 0.25, 0.25, 0.25], ["In", "4b", 0.5, 0.5, 0.5]], "relaxed_in": "r²SCAN", "starting_structure": "a calculated one from the Alexandria database"}, "ground_state": {"method": "r²SCAN", "program": "dft", "energy_above_hull_meV_per_atom": 52, "magnetic_order": "none"}, "notes_on_the_results": {"notes": ["The force constants were fitted to the forces in 78 randomly displaced supercells, without the long-range forces of Born charges, which couldn't be calculated.", "The conductivity would be 4% higher without four-phonon scattering, and 2% lower in the relaxation-time approximation.", "Our own correction for the longest sound waves, which phono3py's mesh samples poorly, gives 8% of the conductivity.", "By the fitted force constants, the lowest optical mode at Γ is 199 cm⁻¹, with 50% of its kinetic energy on Nb and 49% on In; and the lowest mode of the waves that double the cell, at X, is 99 cm⁻¹, moving the atoms mostly across the wavevector, with 65% of its kinetic energy on In, 23% on Nb and 12% on Ni. A mode can be low because its atoms are heavy, so these shares needn't show which atom is held most loosely.", "A separate calculation of its harmonic spectrum, by frozen waves, found no imaginary mode at its own wavevectors."]}, "run_times": {"this_property": ["Drawing of randomly displaced supercells: 1 s on 4 vCPUs (AMD EPYC).", "r²SCAN single point, 80 runs: from 8 s (18 atoms, 4×4×4 k-mesh) to 45 s (30 atoms, 80 k-points) on 16 vCPUs, summing to 25 min.", "r²SCAN single point, 2 runs (18 atoms, 48 k-points): 55 to 56 s each on 4 vCPUs (Intel Xeon).", "phono3py and FourPhonon, phonon Boltzmann transport with three-phonon scattering and randomly sampled four-phonon processes, after a fit of force constants to given forces (3 atoms, 4,913 three-phonon q-points): 77 s on 16 vCPUs (AMD EPYC).", "Together these used 7.2 vCPU-hours."]}}